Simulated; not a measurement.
{"step": "Al(Me-amd)(C2H5)2* → Al(C2H5)2* + Me-amd*", "abbreviations": {"Me-amd": "N,N'-dimethylacetamidinate, C4H9N2"}, "face": "RuAl(100)", "about": "Part of a network of reactions for the thermal atomic layer deposition of RuAl on itself. The slab was cut from the crystal at rev-vdW-DF2's lattice (a = 2.993 Å), and is 8.8 Å thick, with its lowest 57% of atoms held and Al outermost. In rev-vdW-DF2 it had the lowest surface energy of 8 endings of 5 low-index faces that aren't polar, each in its smallest cell, at chemical potentials midway between those of the film's equilibria with its two neighbouring solids. In rev-vdW-DF2's tests of this slab with Cl, CO and an adatom, a finer k-mesh than the energies' moved an energy of adsorption by up to 0.02 eV (0.9%), a wider cell (where the site was the same) by 0.02 eV (0.9%), and more held layers by 0.02 eV (1.2%), where the percentages are of those energies' mean size.", "method": "Plane-wave PAW DFT in our DFT code. rev-vdW-DF2 made the structures and vibrations, from starts that learned potentials proposed, and r²SCAN+rVV10, optB88-vdW and RPBE are single points on those structures. optB88-vdW is close kin to rev-vdW-DF2, so their agreement shows little, and RPBE has no dispersion, so it binds large fragments too weakly. A star marks what is adsorbed. Each fragment is alone in its cell on a clean face, where a film that grows is crowded and rough. Energies are electronic, with no zero-point energy unless they say so. The slab is Al72Ru54, with its lowest 72 atoms held, in a cell of 1.61 nm² by 27.5 Å, with a dipole correction. Its k-mesh is 2×2 shifted for structures and 3×3 for energies, which are extrapolated from a Gaussian smearing of 0.2 eV. Each energy had a search for lower electronic states. rev-vdW-DF2's also tested for a magnet, and the other methods have spin only where it found one. Wavenumbers are with the slab held still, so by the reduced mass the stretch of a bond to one of its atoms is too low, by up to about half where that atom is much the lighter. Reactants and products are each at their lowest found, and apart, from runs that aren't among those timed here. Free molecules and solids were relaxed in rev-vdW-DF2 too, in cells and meshes of their own, and each method has one cutoff for them and the slab. Atoms count as bonded within 1.22 times the sum of their covalent radii plus 0.1 Å, and hollows of different stacking aren't told apart.", "search": "The learned potential PET-MAD began 32 scans, and refined the lowest, which it also tried at 24 other places. Another learned potential climbed from 32 copies of the lowest tops. DFT tried 4 of the lowest paths, and a lower one may exist. Moves between sites and conformers are taken to be faster than the step. One calculator jumped between all these structures, which is the likely cause of any warning on its trajectory's energy.", "known_errors": ["Against 15 barriers of small molecules on Ru, Rh, Ir and NiAl, derived from measurements (three are those of functionals that match molecular beams, one of them RPBE), the mean absolute error was 0.41 eV (46% of the mean size) in rev-vdW-DF2, 0.50 (55%) in r²SCAN+rVV10, 0.35 (39%) in optB88-vdW and 0.16 (18%) in RPBE. On average rev-vdW-DF2 put the 7 from the gas 0.56 eV (77%) too low, the 5 splittings on the surface 0.29 eV (31%) too low and the 3 recombinations 0.28 eV (22%) too high. In rev-vdW-DF2, 29 differences between them of over 0.2 eV (0.87 on average) were 58% off, and 86% had the right sign. So rev-vdW-DF2 missed our pass mark (0.2 eV and 25%, with differences under 50% off and 85% right in sign). RPBE met it. Trends between faces are barely tested. No measured case had a halogen, a precursor or a large ligand, or was on Mo or a silicide.", "In all 26 whole reactions that were checked against tabulated enthalpies (of metal halides, carbonyls and RuO₄), all four methods put the way from the gaseous precursor to the film too far uphill, by a mean 1.6 to 1.9 eV a molecule (47% to 57% of the mean size). Their spread doesn't show this error, and how it's shared among the steps is unknown.", "A random 162 steps were searched again on PET-MAD alone, about three times as hard and from another seed. In rev-vdW-DF2 its top was over 0.1 eV lower (about 14% of a typical barrier) in 24, and that much higher in 11. Only 10 of the lower ones were converged saddles that lead to the products, and those were at most 0.5 eV lower.", "As a test of the program alone, VASP made r²SCAN+rVV10 single points on the same structures for 1099 steps of smaller fragments without spin. Its barriers differed from our DFT code's by a mean 0.004 eV (0.6% of their mean size), and by at most 0.03."], "outcome": "The top is a saddle that was converged on DFT's forces, with a negative curvature along its mode. DFT relaxations from its two sides gave the structures before and after it. Those could stop at 0.05 eV/Å, so either may be a shelf and no true minimum.", "top_above_the_reactants_eV": {"r²SCAN+rVV10": 0.96, "optB88-vdW": 0.58, "RPBE": 0.38}, "top_above_the_free_molecule_eV": {"r²SCAN+rVV10": -1.14, "optB88-vdW": -1.38, "RPBE": 0.45, "signs": "differ, but only by RPBE's"}, "reaction_energy_eV": {"rev-vdW-DF2": 0.15, "r²SCAN+rVV10": 0.27, "optB88-vdW": 0.12, "RPBE": -0.42, "range": "0.69 eV, 288% of their mean size (0.15 eV without RPBE)", "signs": "differ, but only by RPBE's"}, "rates": {"about": "By transition-state theory, at kT/h over the highest in free energy of the top and the two sides, with no tunnelling, diffusion or count of equivalent paths. Where two fragments meet, a constant is per site, and is to be multiplied by both coverages. The adsorbate's atoms vibrate harmonically on a rigid slab, with imaginary modes and those under 50 cm⁻¹ raised to that, which understates the entropy of what is loosely bound.", "°C": [200, 300, 400], "forward": {"rev-vdW-DF2_zero_point_change_to_the_top_eV": -0.04, "rev-vdW-DF2_prefactor_over_the_top_at_300_°C_per_s": "1.9e+13", "log10_rate_constant_per_s": {"rev-vdW-DF2": [6.7, 7.9, 8.7], "r²SCAN+rVV10": [3.4, 5.2, 6.4], "optB88-vdW": [7.5, 8.5, 9.3], "RPBE": [9.5, 10.2, 10.7], "range": [6.1, 5.0, 4.3], "range_without_RPBE": [4.1, 3.3, 2.9]}}, "backward": {"rev-vdW-DF2_zero_point_change_to_the_top_eV": -0.01, "rev-vdW-DF2_prefactor_over_the_top_at_300_°C_per_s": "4.9e+11", "log10_rate_constant_per_s": {"rev-vdW-DF2": [6.4, 7.3, 7.9], "r²SCAN+rVV10": [4.4, 5.7, 6.6], "optB88-vdW": [6.9, 7.7, 8.3], "RPBE": [3.2, 4.7, 5.7], "range": [3.7, 3.0, 2.6], "range_without_RPBE": [2.5, 2.0, 1.7]}}, "from_the_gas": {"about": "Of an ideal gas that is trapped at every collision, and then either leaves or takes this step, on 15 sites a nm².", "collisions_per_site_and_s_at_10_Pa": [6200.0, 5600.0, 5200.0], "log10_chance_per_collision": {"rev-vdW-DF2": [0.0, 0.0, -0.1], "r²SCAN+rVV10": [0.0, 0.0, -0.3], "optB88-vdW": [0.0, 0.0, 0.0], "RPBE": [-13.7, -12.7, -12.0], "range": [13.7, 12.7, 12.0], "range_without_RPBE": [0.0, 0.0, 0.3]}}}, "in_rev-vdW-DF2": {"apart": {"Al(Me-amd)(C2H5)2*": "Al to 4 Al and 1 Ru; C to 1 Al; N to 1 Al (×2)", "Al(C2H5)2*": "Al to 4 Al and 1 Ru; C to 1 Al", "Me-amd*": "N to 1 Al (×2)"}, "along_the_path": {"before": {"eV_against_the_top_on_the_structures_mesh": -0.02, "parting_Al1–N20_Å": 2.22, "bonded": "Al to 2 Al; C to 1 Al; N to 1 Al (×2)"}, "top": {"eV_against_the_top_on_the_structures_mesh": 0.0, "parting_Al1–N20_Å": 2.59, "bonded": "Al to 2 Al; C to 1 Al; N to 1 Al (×2)"}, "after": {"eV_against_the_top_on_the_structures_mesh": -0.04, "parting_Al1–N20_Å": 3.23, "bonded": "Al to 2 Al; C to 1 Al; N to 1 Al (×2)"}}, "at_the_top": {"bonds_to_the_slab_Å": {"Al1–Al(s)": [2.52, 3.01], "C2–Al(s)": [2.4], "N20–Al(s)": [2.04], "N26–Al(s)": [2.0]}, "own_bonds_Å": {"Al1–C2": 2.14, "C2–C5": 1.54, "Al1–C9": 2.01, "C9–C12": 1.53, "C16–N20": 1.47, "N20–C21": 1.36, "C21–C22": 1.51, "C21–N26": 1.33, "N26–C27": 1.47}, "bader_charge_e": -1.61, "bader_charges_e": {"Al1": 1.01, "C2": -0.78, "C5": 0.02, "C9": -0.62, "C12": 0.04, "C16": 0.3, "N20": -1.36, "C21": 0.96, "C22": 0.01, "N26": -1.34, "C27": 0.32}, "work_function_eV": {"clean": 3.39, "with_it": 3.07}, "largest_move_of_a_slab_atom_Å": 0.19, "wavenumbers_cm-1": "63i 51 55 60 87 100 104 114 128 130 143 158 169 175 207 214 221 232 237 241 260 278 314 347 361 405 425 479 518 531 551 576 601 802 858 893 927 931 949 969 987 999 1020 1080 1086 1102 1121 1133 1151 1165 1180 1212 1330 1351 1353 1360 1369 1381 1396 1406 1414 1422 1424 1432 1438 1441 1446 1450 1455 1458 1499 2841 2892 2895 2896 2898 2899 2921 2940 2945 2950 2955 2962 2963 2969 2979 2993 3005 3005 3068", "structure_Å": "Al1 0.00 0.00 2.44; C2 1.22 -1.75 2.55; H3 1.79 -1.20 3.33; H4 2.07 -2.22 2.01; C5 0.38 -2.85 3.21; H6 0.93 -3.39 4.00; H7 -0.55 -2.48 3.66; H8 0.09 -3.61 2.46; C9 -0.46 0.25 4.38; H10 -1.42 -0.28 4.49; H11 -0.73 1.31 4.52; C12 0.50 -0.20 5.49; H13 0.64 -1.29 5.48; H14 0.13 0.06 6.50; H15 1.50 0.25 5.40; C16 0.63 3.20 2.92; H17 1.06 4.21 2.78; H18 0.57 2.99 4.00; H19 -0.40 3.22 2.53; N20 1.38 2.18 2.18; C21 2.54 1.74 2.74; C22 3.03 2.39 4.01; H23 2.43 2.11 4.89; H24 2.96 3.48 3.90; H25 4.07 2.14 4.22; N26 3.26 0.79 2.14; C27 4.33 0.15 2.90; H28 5.28 0.73 2.89; H29 4.04 -0.04 3.95; H30 4.55 -0.82 2.44; Al(s) -1.00 0.41 0.16; Al(s) 1.10 -1.65 0.16; Al(s) 1.15 2.43 0.17; Al(s) 3.23 0.44 0.17"}}, "notes": ["Whatever has over nine atoms other than H is in a wider cell than the rest. Each energy is taken against its own cell's clean slab.", "No barrier was sought between the gas and its adsorbed state."], "run_times": ["a search for a fragment's poses with the learned potential PET-MAD (156 atoms): 3,358 s on 16 vCPUs (Intel Xeon).", "a search for a step's saddles with the learned potential PET-MAD (156 atoms): 2,096 s on 16 vCPUs (AMD EPYC).", "rev-vdW-DF2 search for a saddle and its ends in our DFT code, with the learned potential PET-MAD choosing the steps, 2 runs (156 atoms): 210 to 1,981 s each on 16 vCPUs (AMD EPYC, Intel Xeon).", "rev-vdW-DF2 relaxation of a slab in our DFT code (126 atoms): 84 s on 16 vCPUs (AMD EPYC).", "rev-vdW-DF2 single point on a slab in our DFT code, with a search for lower electronic states, 3 runs (126 to 156 atoms): 52 to 442 s each on 16 vCPUs (AMD EPYC).", "r²SCAN+rVV10 single point on a slab in our DFT code, with a search for lower electronic states, 2 runs (126 to 156 atoms): 313 to 325 s each on 16 vCPUs (AMD EPYC).", "optB88-vdW single point on a slab in our DFT code, with a search for lower electronic states, 2 runs (126 to 156 atoms): 91 to 106 s each on 16 vCPUs (AMD EPYC).", "RPBE single point on a slab in our DFT code, with a search for lower electronic states, 2 runs (126 to 156 atoms): 63 to 270 s each on 16 vCPUs (AMD EPYC, Intel Xeon).", "searches for saddles and their ends with a learned potential, and not DFT (156 atoms): 22 s on one shared H100.", "rev-vdW-DF2 force constants of an adsorbate by finite differences in our DFT code, 5 runs (156 atoms): 1,103 to 5,193 s each on 16 vCPUs (AMD EPYC, Intel Xeon)."]}